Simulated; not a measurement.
{"formula": "KAc(SeO3)2", "space_group": "R-3", "property": "effective masses", "method": {"name": "r²SCAN without spin–orbit coupling or phonons, as the bare bands' conductivity masses, averaged over each edge's carriers at 300 K", "program": "The DFT code and BoltzTraP2 26.3.1", "known_error": "In our tests against HSE06 with spin–orbit coupling, r²SCAN's mean masses were 8% off for the electrons of 12 semiconductors and 13% off for the holes of nine, which were mostly too light."}, "notes": ["A carrier's mass is the harmonic mean over directions.", "The distance to the next band is the least at one k-point, among the states within 0.1 eV of the edge.", "Coordinates of k are in the reciprocal axes of the conventional cell.", "The remaining notes are on the crystal's structure and ground state.", "The gap in r²SCAN is typically 20 to 30% too narrow, by our tests."], "structure": {"cell": {"a": 5.737, "c": 19.369}, "sites": [["K", "3a", 0, 0, 0], ["Ac", "3b", 0, 0, 0.5], ["Se", "6c", 0, 0, 0.28], ["O", "18f", 0.0213, 0.2791, 0.2433]], "relaxed_in": "r²SCAN", "starting_structure": "a calculated one from the Alexandria database"}, "values": {"electron_mass_mₑ": 1.9, "electron_masses_by_direction_mₑ": {"in the ab plane": 1.5, "along c": 5.6}, "electron_density_of_states_mass_mₑ": 6.9, "effective_density_of_conduction_states_at_300_K_per_cm3": 4.6e+20, "conduction_bottom_at": "near k = (0.32, 0.27, 0.7)", "distance_to_the_next_conduction_band_eV": 0.48, "hole_mass_mₑ": 1.6, "hole_masses_by_direction_mₑ": {"in the ab plane": 2.6, "along c": 0.93}, "hole_density_of_states_mass_mₑ": 1.7, "effective_density_of_valence_states_at_300_K_per_cm3": 5.5e+19, "valence_top_at": "zone-boundary point k = (0, 0, 1.5)", "distance_to_the_next_valence_band_eV": 0.72}, "ground_state": {"method": "r²SCAN", "program": "dft", "energy_above_hull_meV_per_atom": 61, "magnetic_order": "none"}, "run_times": {"this_property": ["r²SCAN single point with band energies, 2 runs (10 atoms, 4×4×4 k-mesh): 11 s (bands at 1 k-point) and 20 s (bands at 56 k-points) on 4 vCPUs (Intel Xeon).", "r²SCAN single point with band energies, 4 runs (10 atoms, 4×4×4 k-mesh): from 13 s to 25 s (both of those: bands at 320 k-points) on 16 vCPUs (Intel Xeon), summing to 70 s.", "BoltzTraP2, band interpolation and Boltzmann transport (10 atoms, 4 bands, 562 irreducible k-points): 11 s on 4 vCPUs (Intel Xeon).", "Together these used 21 vCPU-minutes."]}}